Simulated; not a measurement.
{"property": "capture of carriers at a defect's level", "host": "wurtzite ZnO", "formula": "ZnO", "space_group": "P6_3mc", "defect": "N on a site of O next to a vacancy of O", "symbol": "N_O–v_O", "level": "(+1/0)", "series": ["Capture at the levels of N_O–v_O in wurtzite ZnO", "Capture at the (+1/0) level of N_O in wurtzite ZnO, alone and with a neighbouring defect", "Capture at the (+1/0) level of v_O in wurtzite ZnO, alone and with a neighbouring defect"], "method": "Every value is calculated by DFT, and not measured, in our plane-wave PAW DFT code. Each is under its method's name: the screened hybrid HSE06; DD-r²SCAN, which is r²SCAN with a share of 1/ε∞ = 0.229 of unscreened exact exchange; the middle-range hybrid HISS; or plain r²SCAN, whose gap is too narrow. The cell has 140 sites, on r²SCAN's lattice, with one mean-value k-point and smooth cutoffs centred on 510 eV (HSE06 and HISS) and 540 eV (DD-r²SCAN and r²SCAN). Each charge's start came from a search of many sites, shapes and spins in r²SCAN and HSE06, on an earlier build. HSE06 relaxed those starts. To find two states that a downhill path joins, one charge's structure is then given the other charge and relaxed. Each method relaxed both states at those spins, and followed each along the line through the minima, with closed shells kept unpolarised. Lower electronic states were searched for at both minima's structures, and not at the other points. The points take a looser SCF tolerance than the default, which moved a test's energy by under 0.2 meV. Where the carrier leaves its orbital on the defect, the difference of the two curves is extended as a straight line. Levels have Kumagai and Oba's correction (Phys. Rev. B 89, 195205), and count from that method's own band edges. The ions beyond the cell are added, as a second vibration that a point charge displaces, to the relaxation energies, Huang–Rhys factors, light, barriers and cross-sections. Cross-sections follow Alkauskas, Yan and Van de Walle (Phys. Rev. B 90, 075202), on each method's anharmonic curves. All take HSE06's electron–phonon coupling with the bands within 26 meV of the edge, uncorrected for the cell's charge, and a point charge's Sommerfeld factor at HSE06's harmonic mean mass. That analysis is by our own code. There is no spin–orbit coupling, dispersion term, vibrational entropy or narrowing of the gap by vibrations.", "lab_check": {"result": "This kind missed most of the marks that were set before it was compared with measurements. Only its levels passed. The figures are HSE06's, mostly for Si, Ge and GaN, and no gate oxide or silicon nitride was checked.", "levels": "Passed in HSE06 and DD-r²SCAN, and missed in the other two. 55 of 57 were found, and missed by 0.13 eV on average (10% of the gap), and by up to 0.67. DD-r²SCAN's missed by 0.13, HISS's by 0.18 and r²SCAN's by 0.28. Differences within a host missed by 0.14 eV, which is 90% of their mean size, though those over 0.2 eV had the right sign in 93% of pairs. The only three in oxides (Ga₂O₃ and ZnO) were all about 0.4 eV too shallow (34 to 71% of their depth). HSE06's gaps of GaN and AlN are 8% too narrow, and the other hybrids' 5 to 16% too wide. Oxides' gaps may be further off.", "relaxation_energies": "Missed. 20 were too large by 0.17 eV on average (53% of the measured mean), as an offset and not a factor, and the other hybrids' were larger still. In GaN about 0.07 eV of that comes from how the measured ones are defined. Changes within a host were good to 28%, and those over 0.1 eV had the right sign in 96% of pairs. Ten phonon energies were 37% too low, largely as they leave out the ions beyond the cell.", "light": "Missed. All 16 energies were too low, by 0.45 eV on average (17%; DD-r²SCAN's missed by 12% and HISS's by 11%) and by up to 1.3 in ZnO, though changes over 0.2 eV within a host all had the right sign. Ten widths in GaN were within 11% on average, but their order was unreliable.", "cross_sections": "Missed badly. 30 of 44 got a value. The 16 that release under three times their relaxation energy were off by a median factor of 10, and by up to 10⁵. The other 14 were off by a median factor of about 6,000, and by up to 10¹⁰ or more, nearly all too low, as were all 7 at attractive centres.", "barriers": "Missed. The cross-sections' own had a value for only 11, which missed by 0.02 eV on average, or as much as their size. Of the 16 classical barriers on the curves, 8 were under 0.1 eV, and the rest were 0.12 to 2.3 eV. So a high barrier or a small cross-section here doesn't show that the real capture is slow."}, "known_error": "A random sample, of 69 levels of 25 defects, was repeated in HSE06 in a cell about twice as large, at one k-point. In gaps over 2 eV the levels moved by 0.3% of the gap on average, the relaxation energies by 1.5% of their mean and the barriers by 5% of theirs. In narrower gaps those were 1.3%, 7% and 27%, the last mostly in a few cases. Cross-sections typically moved under twofold, but at worst by over 10⁵ (in Ge). By the later, fuller set of those repeats, about one in nine distances between the minima, and one in seven Huang–Rhys factors, moved by 10% or more. Searching 26 crossings in all coordinates changed their barriers by about 20% of their mean, and lowered 5 by over 0.1 eV. In a small cell, VASP's HSE06 repeated 172 sums of the two relaxation energies to 0.3% of their mean in the wider gaps, and to 0.5% in the narrower. In one more it ended in another electronic state, and was 55% higher. A barrier that rests on an extended curve is rough. Searching 61 defects again, with three times the random moves, found a lower state at 7 of their 183 stable charges (4%).", "definitions": "Q is the mass-weighted distance along the straight line from the higher charge's minimum (x = 0) to the lower's (x = 1). A charge's relaxation energy is its energy at the other's structure above its own minimum. Its phonon energy is from the cell's curvature along Q about that minimum, and its Huang–Rhys factor counts the phonons in its relaxation. A barrier on the curves is the least classical energy at which the two states meet, with the carrier at its band's edge. Tunnelling or a crossing off the line can make a real activation energy far lower, and a repulsive centre's field adds to it. Marcus's is (released − λ)²/4λ, for the mean relaxation energy λ, where the two are within twofold. A capture is inverted if it releases more than the final charge's relaxation energy. Light's energies are vertical ones, between the level and that band's edge. They're given where they lie in the gap and both charges keep the carrier on the defect, and don't show that it glows. A width is at half height, for a Gaussian. It takes one vibration along the line for all those in the cell, and so is narrower than they would give wherever soft and stiff ones both take part. A cross-section is for direct capture by many phonons alone, into one final structure, and is the coefficient over √(3kT/m), with the density-of-states mass. It leaves out capture through excited or hydrogen-like states, other vibrations, Auger capture and light, so a real one can be far larger. The carrier is taken to be in its band, though many oxides trap holes by themselves. A host's atom between the sites, with an empty site beside it, has sometimes just swung aside by about 1 Å, with its bonds whole. A small v is a vacancy.", "notes_with_values_in_HSE06_unless_they_name_another_method": ["Some of these results are doubtful; see the notes after them."], "band_gap_eV": {"HSE06": 2.54, "DD-r²SCAN": 3.35, "HISS": 3.46, "r²SCAN": 1.26}, "level_above_valence_band_eV": {"HSE06": 2.38, "DD-r²SCAN": 2.88, "HISS": 3.04, "r²SCAN": 1.4}, "distance_between_the_minima_u½Å": {"HSE06": 6.46, "DD-r²SCAN": 6.37, "HISS": 6.11, "r²SCAN": 7.06}, "longest_move_of_an_atom_Å": {"HSE06": 0.47, "DD-r²SCAN": 0.47, "HISS": 0.45, "r²SCAN": 0.5}, "part_of_each_relaxation_energy_from_ions_beyond_the_cell_eV": 0.21, "states": [{"charge": 1, "net_spin_μB": 0, "structure_in_HSE06": "One N lies on a 4-fold site of O, with 4 Zn at 1.86 to 1.94 Å. A 4-fold site of O is empty, 3.18 Å from the N.", "relaxation_energy_eV": {"HSE06": 1.19, "DD-r²SCAN": 1.23, "HISS": 1.29, "r²SCAN": 1.08}, "phonon_energy_meV": {"HSE06": 14, "DD-r²SCAN": 14, "HISS": 15, "r²SCAN": 13}, "Huang_Rhys_factor": {"HSE06": 74.0, "DD-r²SCAN": 75.0, "HISS": 75.0, "r²SCAN": 72.0}}, {"charge": 0, "net_spin_μB": 1, "structure_in_HSE06": "One N lies on a 4-fold site of O, with 4 Zn at 1.88 to 1.93 Å. A 4-fold site of O is empty, 3.18 Å from the N.", "relaxation_is_a_rough_one_from_an_extended_curve_in": "HSE06, DD-r²SCAN, HISS and r²SCAN", "relaxation_energy_eV": {"HSE06": 1.01, "DD-r²SCAN": 1.06, "HISS": 1.14, "r²SCAN": 0.93}, "phonon_energy_meV": {"HSE06": 14, "DD-r²SCAN": 15, "HISS": 16, "r²SCAN": 12}, "Huang_Rhys_factor": {"HSE06": 58.0, "DD-r²SCAN": 60.0, "HISS": 61.0, "r²SCAN": 63.0}}], "electron_capture": {"reaction": "N_O–v_O(+1) + e⁻ → N_O–v_O(0)", "centre": "attractive", "energy_released_eV": {"HSE06": 0.17, "DD-r²SCAN": 0.47, "HISS": 0.42, "r²SCAN": -0.14}, "barrier_rests_on_an_extended_curve_in": "HSE06, DD-r²SCAN, HISS and r²SCAN", "barrier_on_the_curves_eV": {"DD-r²SCAN": 0.09}, "Marcus's_barrier_eV": {"HSE06": 0.2, "DD-r²SCAN": 0.1, "HISS": 0.13, "r²SCAN": 0.32}, "absorbed_light_that_frees_the_carrier_eV": {"HSE06": 1.35, "DD-r²SCAN": 1.7, "HISS": 1.71, "r²SCAN": 0.94}, "doubts_on_the_cross_section": "An attractive centre often captures much faster through its hydrogen-like states. A value over 1.7e-13 cm² passes what s-wave scattering allows at 300 K, so it only shows that the capture is very fast.", "direct_multiphonon_cross_section_at_300_K_cm²": {"HSE06": 2.7e-15, "DD-r²SCAN": 1.8e-13, "HISS": 4.3e-14, "r²SCAN": 1e-17}, "its_range_among_the_hybrids_in_decades": 1.8, "in_HSE06": {"coupling_eV_per_u½Å": 0.13, "coupling_taken_at": "N_O–v_O(0)", "Sommerfeld_factor_at_300_K": 8.9, "coefficient_at_300_K_cm³_per_s": 6.4e-08, "cross_section_cm²": {"150 K": 2.2e-17, "450 K": 1.4e-14}, "its_activation_energy_near_300_K_eV": 0.13}}, "hole_capture": {"reaction": "N_O–v_O(0) + h⁺ → N_O–v_O(+1)", "centre": "neutral", "energy_released_eV": {"HSE06": 2.38, "DD-r²SCAN": 2.88, "HISS": 3.04, "r²SCAN": 1.4}, "barrier_rests_on_an_extended_curve_in": "r²SCAN", "barrier_on_the_curves_eV": {"r²SCAN": 0.03}, "Marcus's_barrier_eV": {"HSE06": 0.37, "DD-r²SCAN": 0.66, "HISS": 0.69, "r²SCAN": 0.04}, "emitted_light_eV": {"HSE06": 1.19, "DD-r²SCAN": 1.65, "HISS": 1.75, "r²SCAN": 0.32}, "its_width_at_0_K_eV": {"HSE06": 0.39, "DD-r²SCAN": 0.41, "HISS": 0.42}, "doubts_on_the_cross_section": "In r²SCAN the curves cross close to the minimum at which the coupling was taken, where a coupling that is linear in the move vanishes, so the cross-section may be off tenfold or more, mostly by being too small.", "direct_multiphonon_cross_section_at_300_K_cm²": {"HSE06": 2.4e-20, "DD-r²SCAN": 1.1e-23, "HISS": 4.4e-24, "r²SCAN": 9.6e-17}, "its_range_among_the_hybrids_in_decades": 3.7, "in_HSE06": {"coupling_eV_per_u½Å": 0.0086, "coupling_taken_at": "N_O–v_O(0)", "Sommerfeld_factor_at_300_K": 1.0, "coefficient_at_300_K_cm³_per_s": 2.1e-13, "cross_section_cm²": {"150 K": 6.7e-22, "450 K": 2.5e-19}, "its_activation_energy_near_300_K_eV": 0.15}}, "agreement_between_methods": {"the_level_lies": {"in the gap's upper half": "HSE06, DD-r²SCAN and HISS", "outside the gap": "r²SCAN"}, "the_lower_barrier_on_the_curves_is": {"the electron's": "HSE06, DD-r²SCAN and HISS", "the hole's": "r²SCAN"}, "the_electron's_capture_is": {"not inverted": "HSE06, DD-r²SCAN, HISS and r²SCAN"}, "the_hole's_capture_is": {"inverted": "HSE06, DD-r²SCAN, HISS and r²SCAN"}, "range_of_λ_among_the_hybrids_as_percent_of_its_mean": 10}, "atoms_in_HSE06": {"orbital_that_takes_the_carrier": "By Löwdin's projections at x = 0.5 and one k-point, which can make like atoms differ, it has 15% on Zn5 (mostly s), 15% on Zn6 (mostly s), 14% on Zn7 (mostly s) and 8% on Zn1 (mostly s), and 11% on the half of the atoms that is furthest from the defect.", "bonds_and_near_distances_that_change_most_Å_from_+1_to_0": ["Zn7–Zn6 4.044 → 3.329", "Zn7–Zn5 4.023 → 3.315", "Zn5–Zn6 3.957 → 3.301", "O3–Zn5 1.886 → 1.940", "O1–Zn6 1.886 → 1.939", "Zn5–O2 1.891 → 1.943", "Zn5–O5 1.885 → 1.936", "Zn6–O4 1.892 → 1.942", "Zn6–O6 1.885 → 1.935"], "shortest_distances_between_a_vacancy's_neighbours_Å": ["Zn–Zn 3.96 → 3.30 (3.24 in the perfect crystal)", "Zn–Zn 3.90 → 3.43 (3.24 in the perfect crystal)", "Zn–Zn 4.02 → 3.31 (3.21 in the perfect crystal)", "Zn–Zn 3.92 → 3.44 (3.24 in the perfect crystal)", "Zn–Zn 4.04 → 3.33 (3.21 in the perfect crystal)", "Zn–Zn 3.99 → 3.46 (3.21 in the perfect crystal)"], "columns": "atom | place at x = 0, in Å from the defect's middle | move to x = 1, in Å | moments at x = 0 and 1, in μB | Bader charges likewise", "nearest_atoms": ["N1 | 0.79 -0.46 1.30 | 0.01 0.00 0.00 | 0.00 0.07 | -1.53 -1.53", "Zn1 | 1.14 -0.66 -0.52 | -0.16 0.10 -0.06 | 0.00 0.08 | 1.13 1.07", "Zn2 | -0.76 0.44 1.92 | 0.00 0.00 0.01 | 0.00 0.01 | 1.25 1.23", "Zn3 | 0.81 -2.29 1.94 | 0.01 0.00 -0.02 | 0.00 0.01 | 1.24 1.24", "Zn4 | 2.38 0.44 1.94 | 0.01 0.00 -0.01 | 0.00 0.01 | 1.24 1.24", "Zn5 | -2.76 -0.69 -0.51 | 0.31 0.20 -0.13 | 0.00 0.16 | 1.25 1.08", "Zn6 | -0.79 2.75 -0.49 | -0.01 -0.37 -0.14 | 0.00 0.16 | 1.25 1.09", "Zn7 | -0.78 0.45 -3.82 | -0.02 0.01 0.47 | 0.00 0.16 | 1.26 1.09", "O1 | 0.84 3.25 -1.29 | -0.03 -0.03 0.01 | 0.00 0.02 | -1.29 -1.30", "O2 | -4.03 0.47 -1.31 | 0.01 0.00 0.01 | 0.00 0.03 | -1.29 -1.30", "O3 | -2.39 -2.35 -1.31 | 0.01 0.04 0.01 | 0.00 0.02 | -1.29 -1.30", "O4 | -2.42 3.26 -1.30 | 0.01 -0.02 0.00 | 0.00 0.03 | -1.29 -1.30", "O5 | -2.46 -0.47 1.34 | 0.01 0.01 -0.04 | 0.00 0.01 | -1.29 -1.30", "O6 | -0.83 2.38 1.36 | 0.00 -0.02 -0.05 | 0.00 0.02 | -1.29 -1.30"]}, "curves_in_HSE06": {"columns": "x | Q in u½Å | the cell's energy in eV above its own minimum, of N_O–v_O(+1) | of N_O–v_O(0). Brackets mark a point that the curve leaves out, as one charge's electrons are changing their state there or before it, and a dash one that wasn't obtained.", "points": ["-1.48 | -9.59 | 2.711 | (3.265)", "-1.16 | -7.51 | 1.463 | (2.042)", "-0.79 | -5.10 | 0.621 | (1.219)", "-0.38 | -2.47 | 0.139 | (0.732)", "0.00 | 0.00 | 0.000 | (0.509)", "0.25 | 1.62 | 0.059 | (0.377)", "0.50 | 3.23 | 0.241 | 0.208", "0.75 | 4.85 | 0.547 | 0.060", "1.00 | 6.46 | 0.981 | 0.000", "1.39 | 9.00 | 1.899 | 0.180", "1.71 | 11.06 | 2.825 | 0.599", "2.09 | 13.52 | (4.101) | 1.405", "2.46 | 15.92 | – | 2.917"]}, "host_crystal": {"primitive_cell_Å": ["3.2354 0.0000 0.0000", "-1.6177 2.8020 0.0000", "0.0000 0.0000 5.2115"], "supercell_matrix": [[2, 4, -1], [1, -3, -1], [-4, -3, -1]], "nearest_image_Å": 12.4, "means_over_directions_in_r²SCAN": {"optical_permittivity": 4.36, "static_permittivity": 9.08, "mean_longitudinal_optical_phonon_meV": 70}, "masses_of_one_band_and_valley_in_HSE06": {"electron": {"density_of_states": 0.25, "harmonic_mean": 0.25}, "hole": {"density_of_states": 1.7, "harmonic_mean": 0.7}}}, "notes_on_the_results": {"notes_with_values_in_HSE06_unless_they_name_another_method": ["This N_O–v_O(0) lies 0.02 eV above the lowest that was found at that charge. The level between the two charges' lowest states is at 2.36 eV from the valence band's edge.", "N_O–v_O(0) is never the lowest charge (a negative U), by at least 0.21 eV: +1 and -1 are equal at 2.15 eV from the valence band's edge.", "In r²SCAN the level lies outside the gap, so one of the two charges would give up its carrier to a band."]}, "run_times": ["HSE06 relaxation and search for lower electronic states in our DFT code, 3 runs (139 atoms): 19 to 26 s each on one H100.", "HSE06 in our DFT code: both charges' relaxations, the points of both curves, and the searches for lower electronic states (139 atoms): 171 s on one H100.", "HSE06 relaxation of the perfect supercell, and band edges in the primitive cell, in our DFT code (140 atoms): 13 s on one H200.", "HSE06 electron–phonon couplings with the band edges in our DFT code (139 atoms): 70 s on one H100.", "DD-r²SCAN in our DFT code: both charges' relaxations, the points of both curves, and the searches for lower electronic states (139 atoms): 261 s on one H100.", "DD-r²SCAN relaxation of the perfect supercell, and band edges in the primitive cell, in our DFT code (140 atoms): 17 s on one H200.", "HISS in our DFT code: both charges' relaxations, the points of both curves, and the searches for lower electronic states (139 atoms): 237 s on one H100.", "HISS relaxation of the perfect supercell, and band edges in the primitive cell, in our DFT code (140 atoms): 26 s on one H200.", "r²SCAN in our DFT code: both charges' relaxations, the points of both curves, and the searches for lower electronic states (139 atoms): 728 s on 32 vCPUs (AMD EPYC 9755).", "r²SCAN relaxation of the perfect supercell, and band edges in the primitive cell, in our DFT code (140 atoms): 12 s on 32 vCPUs (AMD EPYC)."]}